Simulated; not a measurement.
{"formula": "Ba3Bi2O6", "space_group": "P-1", "property": "refractive index and optical absorption", "method": {"name": "r²SCAN by independent particles, moved to HSE06's gap, without excitons, local fields, phonons or spin–orbit coupling", "program": "our DFT code", "known_error": "In our tests on 54 crystals with direct gaps over 1.2 eV, it missed the refractive index measured below the gap by 3% on average, while Abbe numbers were about a quarter too high, and absorption near the edge was often only half the measured."}, "notes": ["If p, d or f levels of Bi form a band edge, spin–orbit coupling mixes them, which can brighten a weak or forbidden transition, though not one that parity forbids, and can shrink the spread between polarisations.", "Coordinates of k are in the reciprocal axes of the conventional cell."], "caution": "Some of these results are doubtful; see the notes after them.", "values": {"refractive_index_at_long_wavelengths": 2.02, "electronic_permittivity": 4.07, "refractive_index_at_589_nm": 2.08, "refractive_index_at_589_nm_by_polarisation": {"nearly perpendicular to the ab plane": 2.04, "at 47° from a": 2.09, "at 28° from b": 2.11}, "birefringence_at_long_wavelengths": 0.06, "birefringence_at_589_nm": 0.069, "abbe_number": 21, "onset_of_direct_absorption_at_1_per_μm_eV": 4.16, "onset_above_band_gap_eV": 0.11, "onset_of_direct_absorption_at_10_per_μm_eV": 4.41, "direct_absorption_at_589_nm_per_μm": 0, "efficiency_of_an_ideal_solar_cell_0.5_μm_thick_by_direct_absorption_percent": 0.0}, "structure": {"cell": {"a": 6.344, "b": 9.93, "c": 12.091, "alpha": 74.26, "beta": 89.59, "gamma": 71.58}, "sites": [["Ba", "1a", 0, 0, 0], ["Ba", "2i", 0.1159, 0.7279, 0.7838], ["Ba", "2i", 0.1799, 0.6026, 0.1997], ["Ba", "2i", 0.4065, 0.2095, 0.4254], ["Ba", "2i", 0.4925, 0.0343, 0.799], ["Bi", "2i", 0.0475, 0.8916, 0.3836], ["Bi", "2i", 0.2535, 0.5029, 0.5742], ["Bi", "2i", 0.3497, 0.3398, 0.989], ["O", "2i", 0.0278, 0.4212, 0.3456], ["O", "2i", 0.1181, 0.8757, 0.2193], ["O", "2i", 0.2229, 0.0391, 0.3699], ["O", "2i", 0.2579, 0.9453, 0.6676], ["O", "2i", 0.2758, 0.32, 0.1562], ["O", "2i", 0.2798, 0.1553, 0.9752], ["O", "2i", 0.3049, 0.7449, 0.9835], ["O", "2i", 0.3115, 0.279, 0.6396], ["O", "2i", 0.4449, 0.5557, 0.6853]], "relaxed_in": "r²SCAN", "starting_structure": "a guess, made by putting other elements into another crystal's structure, and relaxing or resizing it with learned potentials"}, "ground_state": {"method": "r²SCAN", "program": "our DFT code", "energy_above_hull_meV_per_atom": 0, "magnetic_order": "none"}, "notes_on_the_results": {"notes": ["Every transition is moved up by 0.67 eV, which makes the least direct gap 4.08 eV, as in HSE06. That is also its band gap, to within 0.02 eV.", "The transition across r²SCAN's least direct gap, at the zone-boundary point k = (0.5, 0, −0.5), is weak: its Kane energy 2|p|²/m is 0.06 eV, as a mean over polarisations. The first transition at that point whose mean Kane energy is 1 eV or more lies 1.06 eV higher.", "Some polarisation reaches 1 per μm at 4.14 eV, and at 4.23 eV all of them do, a spread of 0.09 eV. The first polarisation lies at 35° from c and the last at 21° from b, 72° apart.", "Up to 11 eV, the mean ε₂, smoothed, has peaks of 4.6 at 5.9 eV and 4.8 at 6.9 eV.", "Spin–orbit coupling, which is left out, narrows the least direct gap by 0.07 eV, and may move the onsets by as much.", "The onsets share the error of HSE06's gap. In our tests on crystals other than halides to which it gave 4 to 6 eV, HSE06 missed 14 measured band gaps by 0.4 eV on average, nearly always too narrow, and 28 edges of absorption by as much, either way.", "The remaining notes are on the crystal's structure and ground state.", "An estimate puts this formula's other structure higher. It rests on a stored DFT result in VASP's r²SCAN, shifted by a fit to the scale of our DFT code's r²SCAN. Only the shift depends on a structure that a learned potential relaxed.", "Without spin–orbit coupling, a wide gap in r²SCAN of an oxide of Bi is typically within about 10% of the measured edge of absorption."]}, "run_times": {"this_property": ["Our DFT code, HSE06 single point with band energies (33 atoms, 12 k-points, bands at 4 k-points): 37 s on 32 vCPUs (AMD EPYC).", "Our DFT code, r²SCAN single point with independent-particle optics, 2 runs (33 atoms, 30 k-points): 37 s (1 k-point for the optics, 106 empty bands) and 19 min (176 empty bands) on 16 vCPUs (AMD EPYC).", "Together these used 5.5 vCPU-hours."]}}